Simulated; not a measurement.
{"formula": "LaPd4Te2", "space_group": "P4_2/mnm", "property": "electric field gradients and quadrupole couplings", "method": {"name": "r²SCAN", "program": "our DFT code", "known_error": "In our tests on 74 crystals, 83 quadrupole couplings of various elements lay typically 10% from the measured ones, and within 25% four times in five, though small ones can be far off."}, "notes": ["The gradients are for atoms at rest. Vzz is the tensor's principal value of largest size. A coupling is the size of eQVzz/h, for the isotope's tabulated quadrupole moment Q (Stone, IAEA, INDC(NDS)-0833, 2021).", "Spin–orbit coupling is left out, which can move the gradients at and beside Te. In our tests it moved some heavy elements' by next to nothing, and Bi's in Bi₂Se₃ by over half.", "The gradient at Pd is what is left of large parts that cancel. In our repeats of gradients over 0.3 × 10²¹ V/m² that passed our other checks, our DFT code's and VASP's sizes differed by over a quarter at 3 of 36 sites of Pd and 12 of 55 of Pt."], "caution": "Some of these results are doubtful; see the notes after them.", "values": {"sites": {"La": {"Vzz_1e21_V_per_m2": 5.79, "asymmetry": 0.53, "Vzz_axis": "along c", "isotope": "139La", "quadrupole_coupling_size_MHz": 28.8, "highest_NQR_line_MHz": 6.0}, "Pd": {"Vzz_1e21_V_per_m2": -2.31, "asymmetry": 0.79, "isotope": "105Pd", "quadrupole_coupling_size_MHz": 36.9, "highest_NQR_line_MHz": 10.1}, "Te": {"Vzz_1e21_V_per_m2": -29.0, "asymmetry": 0.23}}}, "structure": {"cell": {"a": 8.071, "c": 4.36}, "sites": [["La", "2a", 0, 0, 0], ["Pd", "8i", 0.1471, 0.598, 0], ["Te", "4f", 0.2831, 0.2831, 0]], "relaxed_in": "r²SCAN", "starting_structure": "a calculated one from the Alexandria database"}, "ground_state": {"method": "r²SCAN", "program": "our DFT code", "energy_above_hull_meV_per_atom": 0, "magnetic_order": "none"}, "notes_on_the_results": {"notes": ["At Pd and Te, a coarser mesh of k-points may change the gradient by up to a quarter, or by 0.04 × 10²¹ V/m² where it is small."]}, "run_times": {"this_property": ["Our DFT code, r²SCAN single point with electric field gradients (14 atoms, 648 k-points): 17 s on 16 vCPUs (AMD EPYC).", "Our DFT code, r²SCAN single point with electric field gradients (14 atoms, 300 k-points): 28 s on 4 vCPUs (AMD EPYC).", "Together these used 6.4 vCPU-minutes."]}}